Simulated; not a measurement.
{"formula": "Y2RuGe2", "space_group": "C2/m", "property": "band gap", "method": {"name": "HSE06, without phonons or spin–orbit coupling", "program": "dft", "known_error": "In our tests HSE06 closed several narrow gaps, of up to 0.3 eV, and an optical one of 0.75 eV. A zero can also be false where the real crystal has a lower symmetry."}, "caution": "Some of these results are doubtful; see the notes after them.", "structure": {"cell": {"a": 10.766, "b": 4.279, "c": 10.181, "beta": 118.37}, "sites": [["Y", "4i", 0.0005, 0, 0.1727], ["Y", "4i", 0.1841, 0, 0.6111], ["Ru", "4i", 0.2707, 0, 0.1278], ["Ge", "4i", 0.3532, 0, 0.9353], ["Ge", "4i", 0.4893, 0, 0.6247]], "relaxed_in": "r²SCAN", "starting_structure": "a calculated one from the Materials Project"}, "values": {"band_gap_eV": 0.0}, "ground_state": {"method": "r²SCAN", "program": "dft", "energy_above_hull_meV_per_atom": 1, "band_gap_eV": 0.0, "magnetic_order": "ferromagnetic", "kind_of_order_is_decided_in_this_method": false}, "notes_on_the_results": {"notes": ["HSE06 loses the moments that r²SCAN has, so its result is for a state without any.", "The remaining notes are on the crystal's structure and ground state.", "The magnetic order is undecided, since the lowest states are too close to rank with confidence. DFT often gives a metal weak moments that the real one lacks, so this one's may not be real."]}, "run_times": {"this_property": ["HSE06 single point with band energies (10 atoms, 100 k-points, bands at 11 k-points, spin-polarised): 78 s on 16 vCPUs (AMD EPYC)."]}}